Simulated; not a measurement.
{"formula": "Ra2Mn(OH)6", "space_group": "P2_1/c", "property": "refractive index and optical absorption", "method": {"name": "r²SCAN+U by independent particles, moved to HSE06's gap, without excitons, local fields, phonons or spin–orbit coupling", "program": "dft", "known_error": "We have no test on magnets, and in our tests on 54 other crystals with direct gaps over 1.2 eV, it missed the refractive index measured below the gap by 3% on average."}, "notes": ["In a magnet one shift for all transitions is crude, and those within an ion's own shell, which colour many such crystals, are missing.", "The onsets share the error of HSE06's gap. In our tests on eight chalcogenides of divalent manganese, HSE06 missed the measured gap by 0.3 eV on average, and was about 1 eV too narrow in the one oxide.", "The remaining notes are on the crystal's structure and ground state.", "Nearly all the compounds of Ra from which the hull is built are copies of like elements' compounds, so a missing competing phase is likelier than usual.", "In our tests on oxides of divalent Mn or Ni, the gap in r²SCAN with a U was mostly too narrow, by up to 1.8 eV.", "r²SCAN+U can choose the wrong magnetic order, or give one to a crystal that really has none."], "structure": {"cell": {"a": 6.156, "b": 6.434, "c": 10.659, "beta": 124.73}, "sites": [["Ra", "4e", 0.2645, 0.0533, 0.7468], ["Mn", "2a", 0, 0, 0], ["O", "4e", 0.1766, 0.0136, 0.2459], ["O", "4e", 0.2227, 0.7264, 0.0309], ["O", "4e", 0.3463, 0.2178, 0.0407], ["H", "4e", 0.2817, 0.1672, 0.4697], ["H", "4e", 0.32, 0.7158, 0.9852], ["H", "4e", 0.328, 0.5723, 0.8152]], "relaxed_in": "r²SCAN+U (U = 1.7 eV on Mn)", "starting_structure": "a guess, made by putting other elements into another crystal's structure, with its cell estimated from like compounds, by learned potentials and a fit to DFT's volumes"}, "values": {"refractive_index_at_long_wavelengths": 1.74, "electronic_permittivity": 3.02, "refractive_index_at_589_nm": 1.76, "birefringence_at_long_wavelengths": 0.007, "birefringence_at_589_nm": 0.007, "abbe_number": 48, "onset_of_direct_absorption_at_1_per_μm_eV": 4.85, "onset_above_band_gap_eV": 1.24, "onset_of_direct_absorption_at_10_per_μm_eV": 6.05, "direct_absorption_at_589_nm_per_μm": 0, "efficiency_of_an_ideal_solar_cell_0.5_μm_thick_by_direct_absorption_percent": 0.0}, "ground_state": {"method": "r²SCAN+U", "program": "dft", "energy_above_hull_meV_per_atom": 0, "magnetic_order": "antiferromagnetic"}, "notes_on_the_results": {"notes": ["Every transition is moved up by 0.89 eV, which makes the least direct gap 3.62 eV, as in HSE06. That is also its band gap, to within 0.02 eV.", "The transition across r²SCAN+U's least direct gap, at Γ, is forbidden or nearly so: its Kane energy 2|p|²/m is under 0.01 eV. The first transition at that point whose mean Kane energy is 1 eV or more lies 2.01 eV higher.", "Direct absorption that is under 1 per μm, but can still matter in a thick piece, begins at the least direct gap of 3.62 eV.", "Some polarisation reaches 1 per μm at 4.71 eV, and at 4.98 eV all of them do, a spread of 0.27 eV. The first polarisation lies nearly perpendicular to the ab plane and the last at 10° from a, 86° apart.", "Up to 11 eV, the mean ε₂, smoothed by 0.1 eV, has a peak of 3.1 at 8.9 eV."]}, "run_times": {"this_property": ["HSE06 single point with band energies (30 atoms, 18 k-points, bands at 6 k-points, spin-polarised): 22 s on 32 vCPUs (AMD EPYC).", "r²SCAN+U single point with independent-particle optics, 2 runs (30 atoms, 120 k-points, spin-polarised): 5.2 min (1 k-point for the optics, 75 empty bands) and 49 min (110 empty bands, k·p interpolation between the k-points) on 16 vCPUs (Intel Xeon).", "Together these used 15 vCPU-hours."]}}